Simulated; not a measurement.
{"formula": "C2H5FeN2O2S", "space_group": "P2_1/c", "property": "orbital make-up of the electronic states", "method": {"name": "r²SCAN+rVV10, with Löwdin's projections of the states", "program": "our DFT code", "known_error": "In our tests on 61 crystals, our DFT code and VASP agreed within 0.05 eV on a centre and 1 point on a share nine times in ten, but another choice of orbitals often changes a share by 10 to 60% of itself, and typically moves a centre by 0.1 eV, or by 0.3 for an early metal's d and 0.7 for a metal's p."}, "notes": ["Our DFT code projects the states on free atoms' orbitals, made orthogonal by Löwdin's method, and our own script averages over energy, so counts and shares are approximate.", "A shell's centre is the mean energy of the middle 80% of its filled states, over all its element's atoms, and its marks are the means around their 10% and 90% points. Its count includes its share of the bonds, so a formally empty shell has one too.", "Energies are from the valence-band top, and states are counted down to −12 eV. A shell may have gaps between its marks, so its centre is a mean and needn't be a level. Weight in a distant band can pull a mark far out, and the centre too.", "The shares of the highest filled and the lowest empty state are means over any states that are degenerate with them. Those within 0.3 eV can differ, since a flatter band nearby can outweigh that state.", "The rest of the states lies in shells that aren't named, such as most elements' outer s, or in no orbital, as between the atoms. Most metals' empty p shells aren't projected on, so their neighbours' counts and shares take in part of that weight.", "The remaining notes are on the crystal's structure and ground state.", "Without a U, the gap in r²SCAN+rVV10 of a compound with moments on an open d shell can be several times too narrow.", "r²SCAN+rVV10 can choose the wrong magnetic order, or give one to a crystal that really has none."], "caution": "Some of these results are doubtful; see the notes after them.", "values": {"filled_shells": {"Fe 3d": {"electrons_per_atom": 6.5, "centre_eV": -1.92, "lower_mark_eV": -5.8, "upper_mark_eV": -0.5}, "C 2p": {"electrons_per_atom": 3.1, "centre_eV": -4.97, "lower_mark_eV": -7.5, "upper_mark_eV": -3.1}, "O 2p": {"electrons_per_atom": 3.9, "centre_eV": -6.13, "lower_mark_eV": -8.2, "upper_mark_eV": -0.8}, "N 2p": {"electrons_per_atom": 2.9, "centre_eV": -6.53, "lower_mark_eV": -8.1, "upper_mark_eV": -0.8}, "H 1s": {"electrons_per_atom": 0.7, "centre_eV": -5.3, "lower_mark_eV": -10.1, "upper_mark_eV": -3.0}, "S 3p": {"electrons_per_atom": 4.2, "centre_eV": -3.18, "lower_mark_eV": -6.1, "upper_mark_eV": -0.7}}, "shares_within_0.3_eV_of_the_valence_band_top_percent": {"O 2p": 28, "S 3p": 25, "N 2p": 24, "Fe 3d": 17, "H 1s": 1, "C 2p": 1, "the rest": 4}, "shares_within_0.3_eV_of_the_conduction_band_bottom_percent": {"Fe 3d": 58, "S 3p": 26, "N 2p": 5, "O 2p": 3, "H 1s": 1, "C 2p": 1, "the rest": 6}, "shares_of_the_highest_filled_state_percent": {"O 2p": 28, "S 3p": 28, "N 2p": 23, "Fe 3d": 15, "C 2p": 1, "H 1s": 1, "the rest": 4}, "shares_of_the_lowest_empty_state_percent": {"Fe 3d": 58, "S 3p": 26, "N 2p": 5, "O 2p": 3, "H 1s": 1, "C 2p": 1, "the rest": 6}}, "structure": {"cell": {"a": 6.766, "b": 12.297, "c": 7.633, "beta": 114.05}, "sites": [["Fe", "4e", 0.0526, 0.0329, 0.3569], ["C", "4e", 0.403, 0.6291, 0.1627], ["C", "4e", 0.4742, 0.1689, 0.1337], ["O", "4e", 0.0727, 0.2438, 0.2304], ["O", "4e", 0.1774, 0.6035, 0.6266], ["N", "4e", 0.0586, 0.162, 0.302], ["N", "4e", 0.1196, 0.5542, 0.7277], ["H", "4e", 0.2756, 0.6852, 0.0773], ["H", "4e", 0.3387, 0.1155, 0.053], ["H", "4e", 0.4207, 0.6731, 0.4431], ["H", "4e", 0.4104, 0.2502, 0.1368], ["H", "4e", 0.5108, 0.6159, 0.0902], ["S", "4e", 0.2772, 0.0037, 0.6605]], "relaxed_in": "r²SCAN+rVV10", "starting_structure": "a measured one from the Crystallography Open Database"}, "ground_state": {"method": "r²SCAN+rVV10", "program": "our DFT code", "energy_above_hull_meV_per_atom": 447, "magnetic_order": "antiferromagnetic"}, "notes_on_the_results": {"notes": ["What a shell has below the lowest energy that is counted, as in the 2s bands of N, O and F, is left out, so its count can be short. That limit may run through a band here, so the marks and centres of H 1s may depend on it.", "The remaining notes are on the crystal's structure and ground state.", "Its volume ends 5% smaller than in the measured structure from which it began. The calculation leaves out thermal and zero-point expansion."]}, "run_times": {"this_property": ["Our DFT code, r²SCAN+rVV10 single point with density of states (52 atoms, 48 k-points, 360-point k-mesh for the density of states, spin-polarised): 13 min on 16 vCPUs (Intel Xeon)."]}}